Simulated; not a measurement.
{"material": "amorphous Fe₆₅P₁₈Sc₁₁C₆", "nominal_atomic_percent": {"C": 6.0, "Fe": 65.0, "P": 18.0, "Sc": 11.0}, "how_its_cells_were_made": "The learned potential PET-OMat-S 1.0 cooled 4 melts of about 100 atoms (starting temperature 2500 to 2700 K) at 69 to 75 K/ps, with its pressure corrected to DFT's, to 45% of their starting temperature, and then to 300 K in a few ps. VASP, in r²SCAN at one k-point, with collinear spin from a ferromagnetic start, then relaxed each glass's atoms and volume at 0 K. So fast a quench leaves more disorder than a real glass has, and the composition may really crystallise or unmix.", "cell": "Number 2 of 4. One cell's values scatter about the glass's.", "atoms_in_the_cell": {"C": 6, "Fe": 67, "P": 19, "Sc": 11}, "structure": {"method": "A learned potential's quench, relaxed in r²SCAN by VASP.", "cubic_cell_side_angstrom": 10.944, "positions_angstrom": {"C": [[10.49, 3.88, 2.12], [1.92, 2.55, 10.41], [5.12, 1.99, 1.95], [5.55, 10.79, 8.7], [10.42, 2.46, 7.65], [2.15, 1.47, 1.92]], "Fe": [[10.83, 0.85, 6.68], [8.81, 2.92, 10.56], [8.68, 8.28, 5.32], [4.28, 6.67, 7.3], [5.32, 5.73, 9.56], [1.9, 8.8, 4.35], [1.84, 7.59, 1.91], [6.05, 0.0, 6.93], [10.83, 7.13, 0.35], [7.77, 6.13, 4.12], [5.27, 3.21, 9.89], [6.98, 2.49, 6.23], [3.4, 2.58, 0.81], [0.3, 8.28, 8.83], [0.58, 10.71, 8.89], [7.91, 0.7, 0.03], [1.03, 5.83, 4.69], [10.02, 4.27, 4.13], [3.16, 6.13, 3.41], [7.36, 9.35, 0.18], [8.4, 0.3, 6.46], [4.28, 6.75, 0.92], [4.58, 0.87, 5.35], [4.65, 2.67, 7.05], [0.43, 0.63, 2.51], [9.19, 1.15, 8.67], [10.37, 0.89, 0.16], [3.23, 2.38, 9.06], [0.42, 2.19, 9.28], [3.31, 9.04, 0.59], [1.49, 6.02, 7.39], [0.3, 7.82, 6.05], [8.73, 5.61, 9.98], [0.75, 2.73, 1.01], [8.44, 7.98, 9.37], [10.01, 7.47, 3.39], [0.41, 5.62, 2.36], [7.39, 3.82, 8.5], [9.39, 2.81, 6.09], [6.75, 6.84, 0.17], [3.7, 1.47, 2.99], [3.52, 4.6, 8.2], [10.43, 10.06, 4.67], [6.47, 1.58, 8.78], [9.28, 10.06, 1.74], [2.41, 10.37, 2.23], [6.59, 2.46, 0.9], [9.86, 4.17, 8.33], [7.13, 7.92, 2.57], [7.15, 6.32, 8.28], [0.84, 9.44, 0.3], [8.13, 4.83, 6.3], [2.5, 8.4, 7.53], [5.97, 2.37, 3.79], [2.0, 0.64, 10.94], [9.46, 6.75, 7.5], [4.23, 8.36, 2.85], [9.6, 9.84, 10.15], [9.71, 9.5, 7.46], [3.29, 4.93, 5.66], [5.6, 4.59, 4.92], [1.91, 0.44, 4.89], [1.53, 4.31, 9.53], [2.35, 5.16, 1.27], [7.46, 10.25, 8.87], [10.66, 4.66, 0.13], [6.56, 6.77, 6.06]], "P": [[7.48, 8.55, 7.28], [10.84, 1.71, 4.58], [3.77, 10.3, 3.94], [5.44, 8.71, 0.92], [3.85, 2.91, 4.77], [5.69, 4.82, 7.22], [5.54, 6.75, 3.91], [2.7, 7.11, 5.66], [0.4, 9.26, 2.58], [2.52, 9.54, 9.57], [8.77, 7.73, 0.88], [3.68, 4.66, 10.57], [1.07, 9.92, 6.57], [7.69, 3.79, 4.15], [9.81, 6.16, 5.35], [0.01, 6.04, 9.2], [8.17, 9.85, 3.8], [6.82, 0.52, 4.85], [6.94, 4.5, 10.84]], "Sc": [[4.86, 0.35, 10.73], [3.39, 0.13, 7.64], [1.52, 3.1, 6.71], [5.24, 8.55, 9.09], [8.6, 5.18, 1.82], [5.21, 4.51, 2.13], [9.04, 2.05, 2.54], [6.15, 10.81, 2.47], [5.16, 8.88, 5.54], [1.65, 3.35, 3.39], [2.46, 6.9, 9.9]]}}, "density": {"method": "The volume that VASP's r²SCAN gave after the learned potential's quench.", "known_error": "Against 31 measured amorphous metals it was 3% high on average, and its root-mean-square error in a change was 9%.", "g_per_cm3": 6.2}}